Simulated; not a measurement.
{"formula": "Ca2Pd6GeB", "space_group": "R-3m", "property": "orbital make-up of the electronic states", "method": {"name": "r²SCAN, with Löwdin's projections of the states", "program": "our DFT code", "known_error": "In our tests on 61 crystals, our DFT code and VASP agreed within 0.05 eV on a centre and 1 point on a share nine times in ten, but another choice of orbitals often changes a share by 10 to 60% of itself, and typically moves a centre by 0.1 eV, or by 0.3 for an early metal's d and 0.7 for a metal's p."}, "notes": ["Our DFT code projects the states on free atoms' orbitals, made orthogonal by Löwdin's method, and our own script averages over energy, so counts and shares are approximate.", "A shell's centre is the mean energy of the middle 80% of its filled states, over all its element's atoms, and its marks are the means around their 10% and 90% points. Its count includes its share of the bonds, so a formally empty shell has one too.", "Energies are from the Fermi level, and states are counted down to −12 eV, or −17 for Ge 4s, Ge 4p and B 2p. A shell may have gaps between its marks, so its centre is a mean and needn't be a level. Weight in a distant band can pull a mark far out, and the centre too.", "Densities of states are of both spins, and are converged to about 5%, except beside narrow peaks and in dips. Those at the Fermi level are averaged over about 0.1 eV, so beside a steep edge they take in its tail.", "The rest of the states lies in shells that aren't named, such as most elements' outer s, or in no orbital, as between the atoms. Most metals' empty p shells aren't projected on, so their neighbours' counts and shares take in part of that weight.", "The empty d shell of Ca is projected on for the shares, and not for the counts.", "The d shell of Ca is wide enough to take in part of the neighbours' states, so its weight at the Fermi level can be too high."], "values": {"filled_shells": {"Pd 4d": {"electrons_per_atom": 9.4, "centre_eV": -3.16, "lower_mark_eV": -5.1, "upper_mark_eV": -1.7}, "Ge 4s": {"electrons_per_atom": 1.4, "centre_eV": -9.32, "lower_mark_eV": -10.3, "upper_mark_eV": -4.0}, "Ge 4p": {"electrons_per_atom": 3.1, "centre_eV": -3.37, "lower_mark_eV": -5.8, "upper_mark_eV": -0.6}, "B 2p": {"electrons_per_atom": 2.5, "centre_eV": -4.4, "lower_mark_eV": -6.3, "upper_mark_eV": -0.5}}, "states_at_the_fermi_level_per_eV_per_atom": 0.36, "mean_states_per_eV_per_atom_in_ranges_from_the_fermi_level": {"−1.5 to 0 eV": 0.36, "−0.3 to 0 eV": 0.36, "0 to 0.3 eV": 0.33, "0 to 1.5 eV": 0.35}, "shares_at_the_fermi_level_percent": {"Pd 4d": 30, "Ge 4p": 17, "B 2p": 15, "Ca 3d": 11, "Ge 4s": 1, "the rest": 27}, "states_at_the_fermi_level_per_eV_per_atom_of_its_element": {"Ca 3d": 0.2, "Pd 4d": 0.18, "Ge 4s": 0.018, "Ge 4p": 0.61, "B 2p": 0.54}}, "structure": {"cell": {"a": 5.746, "c": 18.469}, "sites": [["Ca", "6c", 0, 0, 0.2804], ["Pd", "18h", 0.1598, 0.8402, 0.1047], ["Ge", "3a", 0, 0, 0], ["B", "3b", 0, 0, 0.5]], "relaxed_in": "r²SCAN", "starting_structure": "a calculated one from the Alexandria database"}, "ground_state": {"method": "r²SCAN", "program": "our DFT code", "energy_above_hull_meV_per_atom": 52, "magnetic_order": "none"}, "notes_on_the_results": {"notes": ["Within 1.5 eV of the Fermi level the density of states, per eV and atom and averaged over about 0.1 eV, is highest (1.01) at the lower end of that range. Within 1.5 eV of the Fermi level it is lowest (0.24) at −0.70 eV."]}, "run_times": {"this_property": ["Our DFT code, r²SCAN single point with density of states, 2 runs (10 atoms, 8×8×8 k-mesh, 14×14×14 k-mesh for the density of states): 25 to 29 s each on 16 vCPUs (AMD EPYC).", "Of these, the runs added for the analysis of the shells (methods run: r²SCAN) used 7.7 vCPU-minutes.", "Of these, the runs added for the analysis of the Fermi level (methods run: r²SCAN) used 6.7 vCPU-minutes.", "A calculation may also rest on runs that weren't added for it."]}}